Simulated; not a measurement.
{"formula": "Ca15NiIr4O24", "space_group": "P2", "property": "magnetic moments under pressure", "method": {"name": "r²SCAN+U (U = 2.4 eV on Ni), from cells of slightly less and more volume with the shape and atoms relaxed, at 0 K", "program": "The DFT code (and the DFT code for the ground state's spin–orbit coupling)", "known_error": "In our tests of r²SCAN on three strongly magnetic metals, the net moment's fall with pressure was within 12% of the measured one in two of them, but three times too small in YFe₂, and in 29 crystals whose d ln m/d ln V was 1 or more, another meta-GGA found no magnetic order in half, and typically differed by a factor of two in the rest."}, "notes": ["The remaining notes are on the crystal's structure and ground state.", "The ground state's two gaps alone don't show whether spin–orbit coupling has inverted the bands.", "The magnetic orders were compared without spin–orbit coupling, which is strong on Ir, and can change which is lowest.", "r²SCAN+U can choose the wrong magnetic order, or give one to a crystal that really has none."], "caution": "Some of these results are doubtful; see the notes after them.", "structure": {"cell": {"a": 6.566, "b": 9.219, "c": 9.131, "beta": 91.58}, "sites": [["Ca", "1a", 0, 0, 0], ["Ca", "1a", 0, 0.3639, 0], ["Ca", "1b", 0, 0.5007, 0.5], ["Ca", "1b", 0, 0.8697, 0.5], ["Ca", "1c", 0.5, 0.1404, 0], ["Ca", "1c", 0.5, 0.5065, 0], ["Ca", "1d", 0.5, 0.6491, 0.5], ["Ca", "2e", 0.1367, 0.6835, 0.1814], ["Ca", "2e", 0.1442, 0.1811, 0.6783], ["Ca", "2e", 0.3618, 0.8247, 0.8124], ["Ca", "2e", 0.3661, 0.3218, 0.3223], ["Ni", "1d", 0.5, 0.0065, 0.5], ["Ir", "2e", 0.25, 0.5035, 0.7498], ["Ir", "2e", 0.2516, 0.0048, 0.2524], ["O", "2e", 0.0478, 0.9396, 0.76], ["O", "2e", 0.0465, 0.4349, 0.2587], ["O", "2e", 0.1749, 0.6787, 0.6301], ["O", "2e", 0.1845, 0.1778, 0.1272], ["O", "2e", 0.1918, 0.6128, 0.9346], ["O", "2e", 0.2072, 0.1145, 0.4372], ["O", "2e", 0.3069, 0.3942, 0.5656], ["O", "2e", 0.3083, 0.8915, 0.0684], ["O", "2e", 0.3262, 0.3255, 0.8683], ["O", "2e", 0.3266, 0.8405, 0.3832], ["O", "2e", 0.4519, 0.0629, 0.7208], ["O", "2e", 0.4534, 0.5754, 0.2421]], "relaxed_in": "r²SCAN+U (U = 2.4 eV on Ni)", "starting_structure": "a calculated one from the Materials Project"}, "values": {"log_moment_slope_with_log_volume": null, "hydrostatic_bulk_modulus_GPa": 120}, "ground_state": {"method": "r²SCAN+U", "program": "The DFT code, and the DFT code for spin–orbit coupling, in r²SCAN's locally collinear form", "energy_above_hull_meV_per_atom": 41, "magnetic_order": "ferrimagnetic", "kind_of_order_is_decided_in_this_method": false}, "notes_on_the_results": {"notes": ["With 2% less and more volume (steps of 0.02 in ln V), and the shape and atoms relaxed, in the same magnetic order, the pressure changes by +2.51 and −2.27 GPa, which is a bulk modulus of 120 GPa. Each 1% of volume changes a by 0.34%, b by 0.38% and c by 0.28%, and the angles too.", "Spin–orbit coupling may invert the bands, and these values, which leave it out, could then be far off.", "The remaining notes are on the crystal's structure and ground state.", "The magnetic order is undecided, since the lowest states are too close to rank with confidence.", "The crystal comes out as a metal with its U, which suits insulators: a U favours moments, and an order of charges or orbitals that would open a gap can be missed.", "That build's U acts on slightly different orbitals, and its runs started from the ground state's moments, but not from its filling of the orbitals. The run with the coupling has a gap of 0.33 eV, and the ground state has none without it, where one under 0.05 eV counts as none. With the coupling, single spins ended up to 67° from their starting order and axis, so its changes include that. The spins' common axis was held where it started, and another may be lower in energy. Of the run without the coupling, the DFT code warned, as it usually does for a metal with a U, that a state with another order of spins, orbitals or charges may be lower and have a gap.", "With spin–orbit coupling, Ir's spin density can point many ways within each atom, and r²SCAN has no unique form for that. The run with it takes the locally collinear form, which follows the spin's direction at each point. The gap and Ir's spin can depend strongly on that choice, and on the code. The projected form, which is the DFT code's default and takes only the spin along one axis, tends to give narrower gaps, and the multicollinear form wider ones. None is known to be the most accurate."]}, "run_times": {"this_property": ["r²SCAN+U relaxation in a fixed cell, 9 runs (44 atoms, 160 k-points, spin-polarised): from 8.1 min (3 steps) to 19 min (5 steps) on 16 vCPUs (Intel Xeon), summing to 2.0 h."]}}